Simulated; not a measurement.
{"property": "migration barrier of a dopant or an impurity", "host": "Ti", "host_structure": "hcp", "guest": "Pt", "defect": "Pt on a site of Ti, paired with a vacancy of Ti", "definition": "The highest point of the lowest path that was found on which the guest can travel without end in at least one direction, counted from the defect's lowest form (a form is a relaxed local minimum). As for diffusion in equilibrium, the path needn't pass through that form, though a guest that starts there has to get out of it first. Only paths on which the vacancy stays within 4.2 Å of the guest's site count, so the path has any way that the vacancy needs round the guest as well as their exchange. It leaves out the energy to form the vacancy.", "method": "Plane-wave PAW DFT in our DFT code, on the host's r²SCAN lattice, with the supercell fixed and all atoms free. Forms were relaxed from many starts and joined by climbing-image elastic bands, in r²SCAN at 420 eV, in 96 sites with 2×2×2 k-points. In all it took 14 relaxations and 17 bands in r²SCAN. r²SCAN's barrier is from single points on the deciding structures, at 520 eV with 4×4×3 k-points. It has no spin polarisation. There is no zero-point, thermal, spin–orbit or added dispersion term.", "known_errors": "r²SCAN missed 10 measured activation energies of solutes in Cu and Al by 0.23 eV on average (at worst 0.56 too low). No other host was checked. The search can miss a lower form or path. A second one, with other random starts and twice the effort, moved 3 of 97 barriers by over 0.1 eV. VASP, on the same structures, came within 0.02 eV of 18 r²SCAN barriers of closed-shell defects in hosts with a gap, on average, and 0.11 at worst.", "migration_barrier_eV": {"r2SCAN": 0.97}, "r2SCAN_barrier_is_for_travel": "within the (0 0 1) plane", "highest_hop_in_which_the_guest_moves": {"top_over_the_lowest_form_eV": {"r2SCAN": 0.97}, "top_over_its_own_lower_end_in_r2SCAN_as_relaxed_eV": 0.92}, "diffusion_by_thermal_vacancies": {"about": "The activation energy is the formation energy, less the binding (positive if they attract), plus the migration barrier, all in r²SCAN.", "r2SCAN_vacancy_formation_eV": 2.34, "r2SCAN_binding_of_the_lowest_pair_eV": 0.15, "r2SCAN_activation_energy_eV": 3.16}, "directions": {"about": "These are r²SCAN's as relaxed, and those by extent count from form A. Directions and planes are in the conventional cell, and stand for their equivalents, which together may span more dimensions than one path does. All but the lowest had a lighter search, and so are upper bounds.", "r2SCAN_barriers_by_extent_of_travel_eV": {"within the (0 0 1) plane": 0.98, "in all three dimensions": 1.09}}, "path": {"about": "Structures and energies here are r²SCAN's as relaxed, before the final single points, and energies count from form A. A letter stands for all of a form's copies by symmetry, and a hop may be taken either way. Up to five of the lowest forms are listed, with those on the path. Other atoms than those named may lie well off their sites.", "forms": {"A": {"r2SCAN_energy_eV": 0.0, "is": "Pt on a site of Ti, with a site of Ti empty 2.9 Å from its own. Nearest to the guest are 11 Ti at 2.72 to 2.99 Å."}, "B": {"r2SCAN_energy_eV": 0.05, "is": "Pt on a site of Ti, with a site of Ti empty 2.9 Å from its own. Nearest to the guest are 11 Ti at 2.73 to 3.03 Å."}, "C": {"r2SCAN_energy_eV": 0.07, "is": "Pt on a site of Ti, with a site of Ti empty 4.1 Å from its own. Nearest to the guest are 12 Ti at 2.75 to 3.09 Å."}}, "hops": [{"hop": 1, "between": ["A", "B"], "largest_moves": "Ti by 2.6 Å", "r2SCAN_energies_along_it_eV": [0.0, 0.05, 0.23, 0.33, 0.31, 0.15, 0.07, 0.05]}, {"hop": 2, "between": ["B", "B"], "largest_moves": "Pt by 3.0 Å", "r2SCAN_energies_along_it_eV": [0.05, 0.12, 0.32, 0.71, 0.98, 0.72, 0.32, 0.12, 0.05], "is_the_highest": true}, {"hop": 3, "between": ["A", "A"], "largest_moves": "Ti by 2.6 Å", "r2SCAN_energies_along_it_eV": [0.0, 0.03, 0.19, 0.25, 0.27, 0.21, 0.06, 0.0]}], "a_sequence_of_hops_that_repeats": [1, 2, 1, 3], "at_the_highest_saddle": "Nearest to the guest are 1 Ti at 2.44 Å, 3 Ti at 2.72 to 2.81 Å and 4 Ti at 3.02 to 3.03 Å."}, "r2SCAN_as_relaxed_by_sites_in_the_supercell_eV": {"96": 0.98}, "structures": {"about": "The cells are the host's r²SCAN ones. The atoms are those within 4.5 Å of the guest, in Å from it, as r²SCAN relaxed them. The saddle needn't lie beside the lowest form.", "space_group": "P6_3/mmc (194)", "conventional_cell_ang": [[2.935, 0.0, 0.0], [-1.468, 2.542, 0.0], [0.0, 0.0, 4.639]], "supercell_ang": [[11.742, 0.0, 0.0], [-5.871, 10.168, 0.0], [0.0, 0.0, 13.918]], "lowest_form": ["Pt 0.00 0.00 0.00", "Ti 0.16 1.59 2.20", "Ti -1.30 -0.94 2.20", "Ti 1.36 -2.48 0.08", "Ti 2.83 0.07 0.08", "Ti -1.42 -0.83 -2.31", "Ti 0.01 1.65 -2.31", "Ti 1.49 -0.86 -2.32", "Ti -2.92 0.05 -0.02", "Ti -1.50 2.51 -0.03", "Ti -1.43 -2.62 -0.06", "Ti 1.56 2.55 -0.06", "Ti -2.90 1.67 2.30", "Ti -2.95 1.70 -2.38", "Ti 0.05 -3.42 -2.38", "Ti 2.99 1.68 -2.38", "Ti -0.03 -3.48 2.31", "Ti 3.00 1.77 2.31"], "highest_saddle": ["Pt 0.00 0.00 0.00", "Ti -2.11 -1.22 0.00", "Ti 1.13 0.65 -2.38", "Ti 1.13 0.65 2.39", "Ti 2.43 1.40 0.00", "Ti -1.87 0.60 -2.30", "Ti -1.87 0.60 2.30", "Ti -0.41 -1.92 -2.30", "Ti -0.41 -1.92 2.30", "Ti -0.33 -3.60 0.00", "Ti -3.28 1.52 0.00", "Ti -0.41 3.07 -2.21", "Ti -0.41 3.07 2.21", "Ti 2.46 -1.90 -2.21", "Ti 2.46 -1.90 2.22", "Ti 1.10 3.95 0.00", "Ti 3.97 -1.03 0.00", "Ti -1.93 4.00 0.00", "Ti 2.50 -3.68 0.00"]}, "warnings_in_any_run_including_those_set_aside": {"cutoff_below_recommended": "The cutoff of 420 eV is below the recommended 500 eV."}, "run_times": ["a stretch of the search, which is many r²SCAN relaxations and elastic bands, in our DFT code, 3 runs (95 atoms): 5,457 to 8,213 s each on 16 vCPUs (AMD EPYC).", "r²SCAN single point, at the higher cutoff and on the finer mesh, in our DFT code, 5 runs (95 atoms): 255 to 316 s each on 16 vCPUs (AMD EPYC).", "r²SCAN relaxation and single point of a cell without the pair, in our DFT code, 3 runs (95 to 96 atoms): 350 to 453 s each on 16 vCPUs (AMD EPYC)."]}